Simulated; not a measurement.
{"formula": "Y2CrSbO7", "space_group": "Imma", "property": "phonon spectrum", "method": {"name": "harmonic phonons by finite displacements in r²SCAN+U", "program": "The DFT code for the forces and phonopy 4.13 for the interpolation, with our own scripts for the force constants and sums", "known_error": "In our tests of r²SCAN on magnetic insulators, mostly with a U, the highest optical frequency at Γ, without any longitudinal shift, was typically 1% from the measured one and at worst 35% (17 crystals), and the entropy, which lacks the spins' part, up to 22% too low (4)."}, "notes": ["The force constants are from frozen waves at 5 distinct wavevectors, on a superlattice that is at least 14 Å across.", "The LO–TO splitting is from Born charges and ε∞ found by perturbation theory with PBEsol+U, on the crystal as relaxed in PBEsol+U, with a U of 2.8 eV on Cr, so the longitudinal modes and the highest frequency are less sure than the rest.", "The sums over the modes are given whether or not the crystal survives to each temperature, and leave out anharmonicity, thermal expansion and the spins' part.", "An instability between the calculated wavevectors could be missed, as could a weak one to a uniform strain.", "The Debye temperature is that of a Debye spectrum with the same mean frequency, and can lie far from the usual one, which rests on the sound waves.", "The dispersion's lines are in the reciprocal axes of the conventional cell, and run from Γ up to the wave that doubles the primitive cell. A point with * is interpolated, which is least sure for the lowest branches, and can make a real mode imaginary. At ζ = 0 the longitudinal modes have their shift for that direction.", "Wavevectors q are in the reciprocal axes of the conventional cell.", "The values leave out spin–orbit coupling.", "The remaining notes are on the crystal's structure and ground state.", "In our tests on oxides, the gap in r²SCAN with a U missed measured ones by 0.5 eV on average, and was about as often too wide as too narrow.", "r²SCAN+U can choose the wrong magnetic order, or give one to a crystal that really has none."], "caution": "The crystal's structure or ground state is in some doubt; see the notes after the results.", "values": {"has_imaginary_modes": false, "highest_frequency_cm-1": 805, "optical_frequencies_at_gamma_cm-1": [48, 82, 104, 114, 116, 129, 148, 152, 182, 182, 183, 202, 207, 227, 228, 232, 234, 239, 252, 262, 276, 279, 289, 292, 304, 322, 332, 334, 337, 345, 346, 361, 362, 366, 367, 393, 407, 413, 426, 439, 444, 447, 456, 467, 468, 468, 483, 509, 522, 536, 539, 560, 579, 612, 635, 640, 647, 682, 707, 721, 756, 759, 795], "frequencies_at_zone_boundary_cm-1": {"q = (1/2, 0, 1/2)": [53, 89, 97, 99, 102, 125, 137, 145, 157, 175, 176, 176, 179, 184, 187, 197, 202, 216, 232, 237, 242, 244, 249, 253, 280, 293, 301, 306, 318, 324, 326, 328, 338, 352, 355, 356, 390, 399, 403, 403, 425, 434, 434, 435, 449, 451, 454, 467, 469, 475, 544, 547, 558, 568, 571, 579, 621, 630, 648, 662, 689, 702, 752, 758, 764, 799], "q = (0, 0, 1)": [58, 107, 112, 115, 117, 117, 123, 134, 161, 166, 177, 181, 181, 184, 198, 202, 210, 213, 239, 242, 242, 243, 253, 254, 267, 280, 286, 288, 305, 325, 334, 340, 343, 356, 366, 378, 383, 401, 405, 407, 412, 413, 429, 434, 439, 460, 462, 472, 473, 492, 495, 537, 562, 580, 582, 583, 610, 623, 635, 656, 689, 736, 746, 758, 759, 805], "q = (0, 1/2, 1/2)": [82, 89, 98, 101, 107, 125, 127, 131, 156, 165, 174, 179, 182, 188, 196, 196, 203, 212, 215, 232, 232, 242, 258, 281, 283, 289, 300, 304, 317, 321, 324, 338, 344, 350, 359, 369, 380, 399, 407, 421, 422, 425, 427, 435, 444, 454, 461, 466, 468, 500, 500, 545, 551, 559, 578, 584, 620, 622, 651, 683, 697, 699, 720, 742, 793, 800], "q = (1/2, 1/2, 0)": [86, 86, 113, 113, 117, 117, 124, 124, 169, 169, 178, 178, 189, 189, 198, 198, 209, 209, 225, 225, 242, 242, 257, 257, 279, 279, 294, 294, 306, 306, 343, 343, 355, 355, 367, 367, 384, 384, 408, 408, 418, 418, 426, 426, 456, 456, 460, 460, 468, 468, 547, 547, 553, 553, 591, 591, 614, 614, 673, 673, 692, 692, 737, 737, 795, 795]}, "dispersion_cm-1": {"(ζ, 0, 0)": {"ζ = 0": [0, 0, 0, 48, 82, 104, 114, 116, 129, 148, 165, 182, 182, 202, 202, 207, 227, 228, 232, 234, 239, 252, 262, 276, 286, 289, 292, 307, 322, 332, 335, 337, 345, 346, 361, 362, 366, 367, 393, 407, 426, 439, 444, 447, 456, 461, 468, 468, 483, 499, 509, 536, 539, 560, 579, 595, 612, 635, 640, 647, 707, 721, 722, 756, 759, 794], "ζ = 1/2*": [55, 87, 89, 96, 121, 127, 130, 153, 153, 157, 161, 176, 177, 186, 190, 206, 214, 223, 224, 232, 245, 246, 250, 257, 284, 295, 296, 301, 315, 322, 330, 334, 335, 346, 360, 362, 383, 396, 400, 416, 417, 420, 441, 442, 446, 450, 458, 465, 472, 475, 541, 544, 555, 567, 579, 595, 617, 627, 638, 643, 702, 726, 736, 758, 763, 799], "ζ = 1": [58, 107, 112, 115, 117, 117, 123, 134, 161, 166, 177, 181, 181, 184, 198, 202, 210, 213, 239, 242, 242, 243, 253, 254, 267, 280, 286, 288, 305, 325, 334, 340, 343, 356, 366, 378, 383, 401, 405, 407, 412, 413, 429, 434, 439, 460, 462, 472, 473, 492, 495, 537, 562, 580, 582, 583, 610, 623, 635, 656, 689, 736, 746, 758, 759, 805]}, "(0, ζ, 0)": {"ζ = 0": [0, 0, 0, 49, 82, 103, 116, 129, 131, 148, 152, 182, 183, 185, 203, 207, 227, 228, 232, 239, 252, 259, 262, 276, 279, 289, 292, 304, 322, 332, 334, 337, 345, 346, 362, 365, 366, 367, 407, 413, 426, 430, 439, 444, 456, 467, 468, 468, 483, 509, 522, 536, 539, 556, 560, 579, 612, 635, 640, 682, 694, 707, 721, 756, 776, 794], "ζ = 1/2*": [89, 90, 99, 103, 110, 110, 128, 146, 153, 153, 172, 179, 182, 185, 186, 199, 202, 224, 226, 234, 241, 241, 255, 266, 272, 295, 302, 311, 320, 320, 323, 328, 348, 351, 366, 370, 392, 395, 399, 412, 421, 425, 431, 431, 442, 455, 464, 466, 468, 500, 505, 546, 547, 562, 580, 588, 608, 617, 671, 683, 685, 696, 720, 745, 792, 800], "ζ = 1": [58, 107, 112, 115, 117, 117, 123, 134, 161, 166, 177, 181, 181, 184, 198, 202, 210, 213, 239, 242, 242, 243, 253, 254, 267, 280, 286, 288, 305, 325, 334, 340, 343, 356, 366, 378, 383, 401, 405, 407, 412, 413, 429, 434, 439, 460, 462, 472, 473, 492, 495, 537, 562, 580, 582, 583, 610, 623, 635, 656, 689, 736, 746, 758, 759, 805]}, "(0, 0, ζ)": {"ζ = 0": [0, 0, 0, 48, 82, 103, 114, 122, 129, 152, 160, 182, 183, 190, 202, 207, 227, 230, 232, 234, 239, 252, 276, 279, 280, 290, 292, 304, 322, 332, 334, 337, 346, 349, 361, 362, 366, 367, 393, 413, 426, 439, 444, 447, 449, 466, 467, 468, 482, 509, 522, 535, 536, 539, 560, 579, 612, 635, 647, 682, 707, 714, 721, 756, 759, 794], "ζ = 1/2*": [50, 66, 67, 94, 115, 122, 124, 128, 141, 158, 165, 177, 178, 186, 195, 205, 208, 223, 229, 231, 232, 262, 271, 274, 278, 278, 300, 309, 319, 322, 323, 336, 342, 344, 352, 372, 386, 388, 393, 410, 427, 434, 438, 439, 448, 453, 455, 472, 479, 500, 503, 538, 554, 559, 575, 577, 623, 627, 645, 655, 700, 724, 745, 754, 759, 801], "ζ = 1": [58, 107, 112, 115, 117, 117, 123, 134, 161, 166, 177, 181, 181, 184, 198, 202, 210, 213, 239, 242, 242, 243, 253, 254, 267, 280, 286, 288, 305, 325, 334, 340, 343, 356, 366, 378, 383, 401, 405, 407, 412, 413, 429, 434, 439, 460, 462, 472, 473, 492, 495, 537, 562, 580, 582, 583, 610, 623, 635, 656, 689, 736, 746, 758, 759, 805]}}, "density_of_states": {"bin_width_cm-1": 50, "percent_of_modes": [0, 4, 8, 11, 10, 8, 9, 8, 10, 7, 3, 6, 4, 4, 4, 3, 1]}, "mean_frequency_cm-1": 371, "mean_frequency_by_element_cm-1": {"Y": 172, "Cr": 311, "Sb": 254, "O": 454}, "debye_temperature_of_the_mean_frequency_K": 712, "widest_gap_cm-1": 12, "branch_groups": [{"branches": 56, "range_cm-1": [0, 596], "kinetic_energy_percent": {"O": 58, "Y": 21, "Cr": 11, "Sb": 10}}, {"branches": 10, "range_cm-1": [608, 805], "kinetic_energy_percent": {"O": 96}}], "zero_point_energy_meV_per_atom": 69.0, "vibrational_free_energy_meV_per_atom": {"50 K": 69, "100 K": 68, "200 K": 60, "298 K": 45, "600 K": -37, "1000 K": -200}, "vibrational_entropy_J_per_K_mol_atoms": {"50 K": 0.9, "100 K": 3.9, "200 K": 11.3, "298 K": 18.0, "600 K": 32.9, "1000 K": 45.0}, "isochoric_heat_capacity_J_per_K_mol_atoms": {"50 K": 2.2, "100 K": 7.0, "200 K": 14.7, "298 K": 18.8, "600 K": 23.0, "1000 K": 24.2}, "isochoric_specific_heat_at_298_K_J_per_g_K": 0.446, "mean_on_site_force_constant_N_per_m": {"Y": 203, "Cr": 339, "Sb": 626, "O": 222}, "rms_displacement_along_one_axis_at_298_K_Å": {"Y": 0.075, "Cr": 0.054, "Sb": 0.048, "O": 0.071}, "rms_displacement_along_one_axis_at_0_K_Å": {"Y": 0.038, "Cr": 0.035, "Sb": 0.027, "O": 0.053}, "rms_displacement_by_axis_at_298_K_Å": {"Y": {"a": 0.067, "b": 0.081, "c": 0.077}, "Cr": {"a": 0.054, "b": 0.054, "c": 0.053}, "Sb": {"a": 0.048, "b": 0.047, "c": 0.049}, "O": {"a": 0.071, "b": 0.072, "c": 0.071}}}, "structure": {"cell": {"a": 7.186, "b": 7.253, "c": 10.154}, "sites": [["Y", "4a", 0, 0, 0], ["Y", "4c", 0.25, 0.25, 0.25], ["Cr", "4d", 0.25, 0.25, 0.75], ["Sb", "4b", 0, 0, 0.5], ["O", "4e", 0, 0.25, 0.1277], ["O", "4e", 0, 0.25, 0.4197], ["O", "4e", 0, 0.25, 0.8387], ["O", "16j", 0.2039, 0.0387, 0.6261]], "relaxed_in": "r²SCAN+U (U = 1 eV on Cr)", "starting_structure": "a calculated one from the Materials Project"}, "ground_state": {"method": "r²SCAN+U", "program": "dft", "energy_above_hull_meV_per_atom": 0, "magnetic_order": "ferromagnetic", "kind_of_order_is_decided_in_this_method": false}, "notes_on_the_results": {"notes": ["The optical frequencies at Γ are without the shift of the longitudinal modes, which takes none above the highest.", "The zone's boundary is listed only where a wave doubles the cell. The softest mode there has 99% of its kinetic energy on Y. Y moves furthest.", "The forces are those of its calculated ferromagnetic order at 0 K.", "The remaining notes are on the crystal's structure and ground state.", "The magnetic order is undecided, since the lowest states are too close to rank with confidence.", "The gap depends on the order: in r²SCAN+U and on the same k-points, another state, with opposed spins and no net moment, has a gap that is 0.12 eV wider."]}, "run_times": {"this_property": ["r²SCAN+U single point, 94 runs (spin-polarised): from 16 s (22 atoms, 128 k-points) to 2.1 min (44 atoms, 64 k-points) on 16 vCPUs (AMD EPYC), summing to 1.9 h.", "PBEsol+U single point (22 atoms, 48 k-points, spin-polarised): 15 s on 4 vCPUs (AMD EPYC).", "PBEsol+U single point (22 atoms, 144 k-points, spin-polarised): 13 s on 16 vCPUs (AMD EPYC).", "PBEsol+U relaxation (22 atoms, 48 k-points, spin-polarised, 6 steps): 15 s on 16 vCPUs (AMD EPYC).", "PBEsol+U single point with band energies, 2 runs (22 atoms, 144 k-points, spin-polarised): 12 s (bands at 8 k-points) and 19 s (bands at 55 k-points) on 16 vCPUs (AMD EPYC).", "PBEsol+U DFPT permittivity and Born charges with their ground state (22 atoms, 4×4×4 k-mesh, further k-points of its own for the field's response, spin-polarised): 55 s on 16 vCPUs (AMD EPYC).", "phonopy, phonon spectrum and thermal properties from given force constants (22 atoms): 8 s on 4 vCPUs (AMD EPYC).", "phonopy, phonon density of states from given force constants (22 atoms): 4 s on 4 vCPUs (AMD EPYC).", "phonopy, phonon dispersion from given force constants (22 atoms): 2 s on 4 vCPUs (AMD EPYC).", "Together these used 31 vCPU-hours."]}}